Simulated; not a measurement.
{"formula": "Y3TaO7", "space_group": "P-1", "property": "electronic permittivity and Born charges", "method": {"name": "HSE06 perturbation theory, with the ions held, on the structure from r²SCAN", "program": "dft", "known_error": "In our tests of HSE06 on 19 crystals without moments, the electronic permittivity was typically 2% from the measured one, and at worst 35% too low."}, "notes": ["The indices and the reflectance, at normal incidence, hold well below the gap and above the vibrations, and the polarisability is by Clausius and Mossotti's relation. A single permittivity is a mean over directions, and the single index and the reflectance follow from the mean electronic permittivity. The principal indices are listed lowest first, and the birefringence is their spread.", "Tensors have x along a and y in the plane of a and b, and a Born tensor is that of the atom at its site's listed position, with a row for each direction of the field. An element's sites are numbered in the structure's order.", "The structure's stability wasn't tested in HSE06.", "The values leave out spin–orbit coupling.", "The remaining notes are on the crystal's structure and ground state.", "In a wide-gap oxide of Ti, V, Nb, Ta, Mo or W, the gap in r²SCAN is typically 0 to 15% below the measured edge of absorption, by our tests."], "caution": "Some of these results are doubtful; see the notes after them.", "values": {"electronic_permittivity": 3.98, "refractive_index": 1.99, "principal_refractive_indices": [1.967, 1.99, 2.024], "birefringence": 0.057, "reflectance_below_the_gap": 0.11, "electronic_polarisability_Å3_per_formula_unit": 17.4, "electronic_permittivity_tensor": [[3.95, 0.1, -0.03], [0.1, 4.02, 0], [-0.03, 0, 3.96]], "born_charges_e": [{"site": "Y1", "mean": 3.83, "tensor": [[3.78, 0.13, -0.11], [-0.02, 3.76, 0.07], [-0.07, 0.04, 3.96]]}, {"site": "Y2", "mean": 3.77, "tensor": [[3.82, 0.47, -0.09], [0.37, 3.75, 0.07], [-0.04, 0.1, 3.73]]}, {"site": "Y3", "mean": 3.87, "tensor": [[3.94, -0.45, 0.12], [-0.29, 4.02, -0.13], [0.05, -0.13, 3.66]]}, {"site": "Ta1", "mean": 6.76, "tensor": [[6.63, 0.46, -0.57], [0.4, 6.77, 0.16], [-1.19, 0.51, 6.89]]}, {"site": "Ta2", "mean": 6.8, "tensor": [[6.54, 0.57, 0.22], [0.86, 6.81, 0.1], [0.8, -0.22, 7.05]]}, {"site": "O1", "mean": -2.59, "tensor": [[-2.07, 0.19, -0.17], [0.08, -3.41, 0.59], [-0.09, 0.68, -2.28]]}, {"site": "O2", "mean": -2.61, "tensor": [[-1.96, 0.33, 0.05], [0.16, -3.86, 0.28], [0.03, 0.21, -2.0]]}, {"site": "O3", "mean": -2.83, "tensor": [[-1.96, 0.08, 0], [0.07, -1.71, -1.06], [0.01, -1.08, -4.83]]}, {"site": "O4", "mean": -2.58, "tensor": [[-3.7, -0.53, -0.13], [-0.53, -1.97, -0.01], [-0.27, -0.08, -2.07]]}, {"site": "O5", "mean": -2.59, "tensor": [[-3.68, -0.28, 0.37], [-0.25, -1.95, -0.08], [0.51, -0.04, -2.13]]}, {"site": "O6", "mean": -2.51, "tensor": [[-2.25, -0.22, 0.05], [-0.15, -2.71, 0.08], [0.09, 0.04, -2.55]]}, {"site": "O7", "mean": -2.55, "tensor": [[-2.49, -0.24, 0.07], [-0.08, -2.7, 0.06], [-0.03, 0.11, -2.45]]}]}, "structure": {"cell": {"a": 6.335, "b": 6.447, "c": 7.539, "alpha": 73.19, "beta": 89.79, "gamma": 82.39}, "sites": [["Y", "2i", 0.2633, 0.4634, 0.3838], ["Y", "2i", 0.2643, 0.4576, 0.8904], ["Y", "2i", 0.4555, 0.9927, 0.75], ["Ta", "1a", 0, 0, 0], ["Ta", "1b", 0, 0, 0.5], ["O", "2i", 0.0751, 0.6689, 0.1045], ["O", "2i", 0.079, 0.6768, 0.5542], ["O", "2i", 0.0863, 0.9599, 0.7607], ["O", "2i", 0.2906, 0.068, 0.0174], ["O", "2i", 0.2911, 0.0704, 0.4492], ["O", "2i", 0.443, 0.3474, 0.6647], ["O", "2i", 0.4602, 0.3612, 0.1595]], "relaxed_in": "r²SCAN", "starting_structure": "a guess, made by putting other elements into another crystal's structure, and relaxing or resizing it with learned potentials"}, "ground_state": {"method": "r²SCAN", "program": "dft", "energy_above_hull_meV_per_atom": 0, "magnetic_order": "none"}, "notes_on_the_results": {"notes": ["Those differ slightly, which adds to the error of any difference between the runs, and can by itself fail a check.", "The field's k-mesh was a little too coarse. So HSE06's response is corrected by two thirds of the change that r²SCAN shows from that mesh to a converged one, since HSE06's electronic permittivity changed by about that share in our tests. Uncorrected, the mean electronic permittivity is 3.95."]}, "run_times": {"this_property": ["HSE06 single point (22 atoms, 12 k-points): 24 s on 16 vCPUs (Intel Xeon).", "HSE06 DFPT permittivity and Born charges with their ground state (22 atoms, 12 k-points): 8.6 min on 16 vCPUs (AMD EPYC).", "r²SCAN DFPT permittivity and Born charges with their ground state (22 atoms, 12 k-points): 45 s on 16 vCPUs (AMD EPYC).", "r²SCAN DFPT permittivity and Born charges with their ground state (22 atoms, 36 k-points, further k-points of its own for the field's response): 16 s on 16 vCPUs (AMD EPYC).", "Together these used 2.7 vCPU-hours."]}}